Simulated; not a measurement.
{"material": "amorphous SiO₂/largely crystalline HfO₂ with an oxide layer of 75% Nd and 25% Dy", "family": "dipole layers between amorphous silica and largely crystalline hafnia", "design": {"dopant": "Dy", "codopant": "Nd", "share": 75}, "added_cations_1e14_per_cm2": {"Dy": 1.81, "Nd": 5.44}, "method": "Learned potentials made this structure. NEP89 quenched the two films, and PET-MAD relaxed them, and then, with every mass set to 25 u, melted the middle of the stack at 5000 K, held it at 3200 K for 4.5 ps, cooled it to 1400 K in 9 ps and then to 100 K, and relaxed it. r²SCAN in our DFT code at 500 eV (PAW, Γ point, dipole correction) then relaxed it for up to 12 steps, towards 0.12 eV/Å. Atoms tagged 0 stayed where the potentials put them, and those tagged 2 moved as one body. The undoped stacks' and crystalline oxides' values were calculated beforehand in our DFT code, with the same PAW files. A threshold shift is the vacuum step of a blank, which is the same stack with a layer of HfO₂, less this stack's. The learned potential is poor for open 4f shells, so it melted Y in place of Dy, and only the DFT relaxation tells the two apart. There Dy is trivalent, with its 4f electrons held in the core, so their levels are left out of the gap. The learned potential is poor for open 4f shells, so it melted La in place of Nd, and only the DFT relaxation tells the two apart. There Nd is trivalent, with its 4f electrons held in the core, so their levels are left out of the gap.", "check_against_measurements": "This method missed its check: for six elements, differences between mean shifts were 0.32 V off, where 0.25 was allowed and predicting no change gives 0.44. That supports a large change's direction, and not its size. The other quantities are unchecked. Measured with Dy alone, in other stacks: about −0.25 V from a 1 nm cap, of which an unknown share reached the interface (Van Elshocht et al., Journal of Vacuum Science and Technology B 27, 209, 2009). No measured shift was compared for Nd.", "limits": "There is no silicon channel, gate metal or fixed charge, and the layer was put at the interface by hand. The potentials have no explicit long-range electrostatics. PET-MAD's energies favour large dipoles more than r²SCAN's do, so it probably exaggerates differences between layers. The slab's free faces can set its gap. The melt's height is fixed by an assumed volume for each oxide, which the added thickness mostly repeats.", "note": "This is one small glass. Its step scatters from glass to glass by 0.6 to 1.2 V, depending on the layer, so only the mean of many is a prediction. A state's shares are as our DFT code divides it among the atoms, and another division would give other shares.", "caution": "Some of these results are doubtful; see the notes after them.", "zero_of_the_shifts": "The blank only adds HfO₂ to HfO₂, which should shift nothing, yet its vacuum step lies 0.26 ± 0.05 V from that of the stack with no layer, for an unknown cause. So the zero of these shifts is unsure by about that much, and those from the blank were mostly more negative than the measured ones.", "threshold_shift_of_all_cells_V": {"mean": -0.584, "standard_error": 0.072, "cells": 128, "mean_from_the_stack_with_no_layer": -0.319}, "r2SCAN": {"vacuum_step_hafnia_less_silica_eV": -2.008, "slab_gap_eV": 3.675, "highest_filled_state_shares": {"O": 0.94, "Si": 0.04, "Hf": 0.0, "Nd": 0.02, "Dy": 0.0}, "lowest_empty_state_shares": {"O": 0.39, "Si": 0.0, "Hf": 0.61, "Nd": 0.0, "Dy": 0.0}, "threshold_shift_V": 0.328, "largest_force_left_eV_per_angstrom": 0.075, "dopants": {"Dy": {"effective_coordination_number": 4.65, "oxygen_bond_angstrom": 2.203, "share_of_its_oxygens_on_Si": 0.8, "share_of_its_oxygens_on_Hf": 0.2}, "Nd": {"effective_coordination_number": 5.84, "oxygen_bond_angstrom": 2.407, "share_of_its_oxygens_on_Si": 0.57, "share_of_its_oxygens_on_Hf": 0.46}}, "Si_O_Si_bridges": 40, "oxygens_on_one_Si": 16, "O_O_bonds": 0}, "structure_from_the_learned_potentials": {"cell_angstrom": [10.5, 10.5, 29.0], "elements": "O O Si O O Si O Si Si O O O Si O O O O O O O O O O Si O O O O O Si Si O Si Si O O O O Si O O O O Si Si O Si Si Si O O Si Si O Si O O O Si O O O Si O Si O O Si O O O Si O O Hf O O O Hf O Hf O O O O O O Hf O O Hf O O O O O Hf O Hf O Hf O Hf O Hf Hf O Hf Hf Hf O Hf O O Hf O O Hf O Hf O Hf O O O O O O O O Hf Hf O Hf O O O O Hf O Hf O O O Nd O Dy O O O O O Nd O Nd O Nd O Nd O Dy O Nd O", "tags": "10111001000001111011110001100110010111100010001010000010110100100001101012122121121112211211112112221122221222212121212211221221111211122221121211111111111111111111", "positions_angstrom": [[6.883, 7.829, 11.359], [4.267, 9.809, 8.653], [4.795, 1.175, 10.599], [9.679, 1.234, 12.478], [9.258, 3.696, 13.378], [1.011, 0.326, 6.606], [6.202, 9.382, 6.733], [9.443, 10.086, 12.324], [4.406, 6.244, 7.075], [1.91, 1.123, 5.504], [3.037, 5.492, 7.465], [6.726, 3.792, 5.045], [10.164, 8.204, 6.493], [1.063, 6.384, 9.915], [9.199, 0.515, 16.514], [7.773, 7.223, 13.852], [6.184, 1.309, 9.679], [7.624, 4.59, 7.463], [2.144, 9.664, 10.414], [8.826, 9.725, 13.746], [4.9, 10.432, 11.591], [3.399, 1.315, 9.738], [8.337, 10.475, 7.723], [10.288, 6.881, 9.035], [7.386, 8.302, 8.772], [1.788, 3.991, 9.202], [0.423, 9.489, 12.319], [5.408, 3.419, 7.327], [9.9, 5.67, 8.029], [2.029, 9.442, 12.03], [6.519, 7.636, 12.936], [10.489, 1.35, 7.311], [3.357, 1.663, 6.031], [1.729, 5.001, 10.504], [8.288, 2.269, 6.392], [0.804, 4.397, 11.772], [3.674, 5.483, 15.021], [6.456, 4.706, 15.497], [8.0, 8.292, 10.302], [9.252, 4.658, 5.541], [2.946, 2.609, 7.312], [0.332, 9.541, 5.88], [2.557, 8.023, 12.482], [2.288, 4.052, 7.64], [7.985, 3.82, 6.073], [8.599, 2.178, 9.027], [7.314, 2.402, 9.995], [4.647, 9.438, 7.112], [2.841, 10.398, 9.168], [0.233, 6.815, 5.858], [1.908, 10.267, 7.83], [6.268, 4.406, 8.316], [8.918, 1.454, 7.63], [4.84, 5.424, 5.709], [0.387, 4.152, 13.328], [10.433, 8.205, 8.107], [3.192, 5.198, 11.097], [6.543, 3.893, 9.802], [7.622, 9.087, 7.387], [9.166, 7.174, 10.174], [4.16, 0.255, 6.259], [5.475, 5.844, 8.283], [8.511, 2.306, 12.879], [4.175, 7.852, 6.865], [10.364, 5.351, 6.496], [8.543, 8.26, 6.334], [1.026, 4.237, 6.639], [4.867, 4.378, 15.246], [5.851, 8.892, 13.789], [4.233, 2.712, 5.115], [8.638, 9.674, 10.955], [5.255, 3.833, 5.73], [9.109, 7.447, 16.316], [6.748, 0.678, 23.895], [7.07, 2.315, 19.858], [6.751, 4.177, 23.905], [1.496, 0.675, 23.895], [5.627, 0.689, 20.305], [2.792, 9.418, 23.526], [0.446, 9.338, 18.166], [6.814, 5.786, 19.861], [9.518, 2.425, 22.136], [5.614, 9.356, 18.112], [3.018, 0.743, 15.974], [2.913, 4.185, 20.126], [9.189, 7.677, 23.947], [6.796, 5.924, 21.943], [4.356, 4.024, 18.598], [5.837, 0.639, 16.024], [6.793, 9.427, 21.938], [1.766, 5.873, 19.752], [8.159, 0.557, 20.049], [2.924, 7.574, 19.801], [5.902, 7.689, 20.255], [6.797, 2.434, 21.941], [8.473, 6.247, 18.886], [9.545, 4.246, 18.579], [1.544, 5.921, 21.943], [2.795, 2.421, 23.529], [6.748, 7.678, 23.896], [6.722, 9.563, 19.804], [8.057, 4.109, 20.009], [8.044, 9.424, 23.521], [4.264, 9.42, 22.136], [0.13, 0.675, 22.421], [8.045, 2.423, 23.525], [5.432, 6.432, 12.958], [8.045, 5.924, 23.528], [2.793, 5.919, 23.53], [0.13, 7.674, 22.422], [3.938, 7.671, 23.953], [4.324, 0.668, 17.484], [3.943, 4.17, 23.955], [8.359, 9.12, 18.54], [5.379, 7.672, 22.425], [0.369, 7.626, 20.204], [4.267, 5.922, 22.142], [9.511, 0.378, 18.491], [1.496, 7.671, 23.898], [0.133, 4.175, 22.426], [0.781, 3.074, 18.037], [1.701, 9.292, 19.769], [9.189, 0.672, 23.946], [9.516, 9.425, 22.13], [5.592, 4.098, 20.286], [3.937, 0.666, 23.948], [1.547, 2.431, 21.942], [4.812, 2.444, 11.589], [0.635, 0.711, 20.044], [3.342, 2.138, 18.665], [4.329, 7.69, 18.29], [5.384, 4.174, 22.429], [0.354, 4.222, 20.291], [1.701, 2.579, 19.746], [3.215, 9.895, 18.701], [4.269, 2.424, 22.142], [1.543, 9.422, 21.939], [9.192, 4.172, 23.949], [5.378, 0.672, 22.423], [5.508, 5.893, 18.339], [9.747, 7.603, 18.162], [1.5, 4.174, 23.903], [3.007, 5.568, 18.082], [9.517, 5.924, 22.139], [3.766, 7.664, 14.279], [1.195, 3.004, 14.192], [4.944, 4.529, 11.94], [2.552, 0.081, 13.137], [4.8, 3.434, 13.928], [5.909, 2.427, 18.206], [7.468, 1.816, 13.979], [0.35, 5.432, 14.337], [7.426, 2.47, 16.281], [9.081, 4.273, 16.638], [1.774, 4.625, 16.245], [0.457, 5.883, 18.114], [4.87, 0.982, 13.64], [4.212, 3.595, 16.55], [1.085, 0.78, 14.811], [3.665, 7.996, 16.554], [8.635, 5.682, 15.032], [8.681, 2.313, 18.432], [7.644, 9.286, 15.544], [7.741, 2.636, 11.51]]}, "structure_after_r2SCAN": {"cell_angstrom": [10.5, 10.5, 29.0], "elements": "O O Si O O Si O Si Si O O O Si O O O O O O O O O O Si O O O O O Si Si O Si Si O O O O Si O O O O Si Si O Si Si Si O O Si Si O Si O O O Si O O O Si O Si O O Si O O O Si O O Hf O O O Hf O Hf O O O O O O Hf O O Hf O O O O O Hf O Hf O Hf O Hf O Hf Hf O Hf Hf Hf O Hf O O Hf O O Hf O Hf O Hf O O O O O O O O Hf Hf O Hf O O O O Hf O Hf O O O Nd O Dy O O O O O Nd O Nd O Nd O Nd O Dy O Nd O", "tags": "10111001000001111011110001100110010111100010001010000010110100100001101012122121121112211211112112221122221222212121212211221221111211122221121211111111111111111111", "positions_angstrom": [[6.964, 7.906, 11.352], [4.267, 9.809, 8.653], [4.862, 1.002, 10.5], [9.692, 1.195, 12.398], [9.302, 3.615, 13.3], [1.011, 0.326, 6.606], [6.202, 9.382, 6.733], [9.421, 10.061, 12.236], [4.406, 6.244, 7.075], [1.91, 1.123, 5.504], [3.037, 5.492, 7.465], [6.726, 3.792, 5.045], [10.164, 8.204, 6.493], [1.08, 6.37, 9.889], [9.332, 0.299, 16.182], [7.698, 7.102, 13.84], [6.212, 1.234, 9.541], [7.624, 4.59, 7.463], [2.064, 9.587, 10.378], [8.529, 9.636, 13.459], [5.022, 10.221, 11.424], [3.391, 1.242, 9.775], [8.337, 10.475, 7.723], [10.288, 6.881, 9.035], [7.386, 8.302, 8.772], [1.784, 3.962, 9.183], [0.439, 9.551, 12.489], [5.408, 3.419, 7.327], [9.9, 5.67, 8.029], [1.996, 9.294, 11.98], [6.513, 7.55, 12.854], [10.489, 1.35, 7.311], [3.357, 1.663, 6.031], [1.73, 4.974, 10.468], [8.288, 2.269, 6.392], [0.779, 4.307, 11.667], [3.791, 5.279, 14.774], [6.526, 4.427, 15.301], [8.052, 8.302, 10.26], [9.252, 4.658, 5.541], [2.946, 2.609, 7.312], [0.332, 9.541, 5.88], [2.356, 7.81, 12.366], [2.288, 4.052, 7.64], [7.985, 3.82, 6.073], [8.599, 2.178, 9.027], [7.28, 2.363, 9.938], [4.647, 9.438, 7.112], [2.816, 10.353, 9.174], [0.233, 6.815, 5.858], [1.908, 10.267, 7.83], [6.268, 4.406, 8.316], [8.918, 1.454, 7.63], [4.84, 5.424, 5.709], [0.444, 4.018, 13.216], [10.433, 8.205, 8.107], [3.188, 5.104, 11.093], [6.483, 3.845, 9.789], [7.622, 9.087, 7.387], [9.168, 7.132, 10.172], [4.16, 0.255, 6.259], [5.475, 5.844, 8.283], [8.521, 2.26, 12.766], [4.175, 7.852, 6.865], [10.364, 5.351, 6.496], [8.543, 8.26, 6.334], [1.026, 4.237, 6.639], [4.938, 4.134, 15.042], [5.747, 8.724, 13.743], [4.233, 2.712, 5.115], [8.808, 9.676, 10.77], [5.255, 3.833, 5.73], [9.271, 7.277, 16.008], [6.927, 0.418, 23.533], [7.243, 2.075, 19.506], [6.93, 3.918, 23.543], [1.676, 0.416, 23.533], [5.787, 0.422, 19.916], [2.971, 9.158, 23.164], [0.626, 9.107, 17.822], [6.968, 5.554, 19.496], [9.697, 2.166, 21.774], [5.818, 9.02, 17.702], [3.188, 0.549, 15.731], [3.057, 3.944, 19.79], [9.368, 7.418, 23.585], [6.975, 5.664, 21.581], [4.495, 3.8, 18.302], [6.024, 0.424, 15.793], [6.972, 9.168, 21.576], [1.919, 5.641, 19.414], [8.307, 0.299, 19.688], [3.071, 7.336, 19.499], [6.055, 7.436, 19.917], [6.976, 2.174, 21.579], [8.647, 6.03, 18.571], [9.695, 4.027, 18.262], [1.724, 5.662, 21.581], [2.974, 2.162, 23.167], [6.928, 7.419, 23.534], [6.875, 9.294, 19.424], [8.208, 3.88, 19.666], [8.223, 9.164, 23.16], [4.444, 9.16, 21.774], [0.31, 0.416, 22.06], [8.224, 2.164, 23.164], [5.467, 6.318, 12.728], [8.224, 5.665, 23.166], [2.972, 5.66, 23.169], [0.309, 7.415, 22.06], [4.117, 7.412, 23.591], [4.494, 0.428, 17.196], [4.122, 3.91, 23.593], [8.52, 8.884, 18.174], [5.558, 7.412, 22.063], [0.531, 7.383, 19.855], [4.446, 5.662, 21.78], [9.676, 0.136, 18.148], [1.675, 7.412, 23.536], [0.313, 3.915, 22.064], [0.983, 2.858, 17.668], [1.871, 9.046, 19.423], [9.368, 0.412, 23.584], [9.695, 9.166, 21.768], [5.759, 3.859, 19.954], [4.116, 0.407, 23.587], [1.726, 2.172, 21.58], [4.954, 2.233, 11.524], [0.795, 0.468, 19.703], [3.531, 1.858, 18.422], [4.419, 7.431, 17.931], [5.563, 3.914, 22.067], [0.513, 3.972, 19.941], [1.86, 2.327, 19.388], [3.429, 9.596, 18.392], [4.448, 2.165, 21.78], [1.722, 9.163, 21.577], [9.372, 3.913, 23.587], [5.558, 0.412, 22.061], [5.669, 5.643, 17.987], [9.921, 7.377, 17.823], [1.679, 3.915, 23.542], [3.182, 5.4, 17.794], [9.696, 5.665, 21.777], [3.769, 7.419, 13.998], [1.268, 2.857, 14.035], [4.946, 4.334, 11.849], [2.729, -0.152, 13.032], [4.823, 3.166, 13.766], [6.076, 2.251, 17.869], [7.444, 1.75, 13.805], [0.46, 5.288, 14.231], [7.579, 2.274, 16.033], [9.148, 4.057, 16.368], [1.903, 4.439, 15.99], [0.621, 5.644, 17.752], [5.016, 0.748, 13.492], [4.206, 3.37, 16.311], [1.238, 0.633, 14.576], [3.655, 7.775, 16.25], [8.712, 5.507, 14.817], [8.879, 2.078, 18.133], [7.667, 9.062, 15.406], [7.758, 2.645, 11.424]]}, "notes_on_the_results": {"known_limit": "Where our DFT code holds a lanthanide's 4f shell in the core, it uses pslibrary's PAW files with an added f projector. That projector was set by agreement with VASP, so a repeat in VASP isn't wholly independent. "}, "run_times": ["melt and quench of 2 cells with the learned potential PET-MAD, 64 runs (164 atoms): 2,217 to 6,336 s each on 4 vCPUs (AMD EPYC, Intel Xeon).", "r²SCAN relaxation in our DFT code, 128 runs (164 atoms): 153 to 1,060 s each on 16 vCPUs (AMD EPYC, Intel Xeon).", "HSE06 single point in our DFT code, 4 runs (164 atoms): 430 to 1,171 s each on 16 vCPUs (AMD EPYC, Intel Xeon)."]}